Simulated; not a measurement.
{"material": "amorphous Sn₀.₆Nb₀.₄O₂.₂ on monolayer WS₂", "family": "amorphous insulators on monolayer channels", "design": {"channel": "WS2", "host": "Sn", "guest": "Nb", "share": 0.4, "nitrogen": 0}, "what": "one periodic stack of amorphous Sn₀.₆Nb₀.₄O₂.₂ and monolayer WS₂, with two interfaces", "formula": "Nb14Sn21W12H8O81S24", "method": "A stack is periodic, with one perfect trigonal prismatic sheet of 12 formula units between the two faces of a film of the insulator. The film was melted and quenched alone by the learned potential PET-MAD, with every mass set to 25 u, and four hydrogens on each face, which extra anions balance (two H₂O in an oxide). Restraints kept it within 21 Å, the anions apart, and each hydrogen on an anion near its face. That potential, with D3's dispersion, laid the sheet on the film and set the stack's height. Then r²SCAN+rVV10 relaxed its atoms for up to about eight steps at Γ, and r²SCAN at one other k-point lined up the sheet and the film's middle by the potentials at their atoms. The insulator's edges are medians over 6 cells of the glass alone, which PET-MAD quenched and r²SCAN relaxed. They are from PBE0 with 1/ε∞ of exact exchange, in one snapshot of PET-MAD's zero-point and 300 K vibrations. The sheet is cut from the 2H crystal, as r²SCAN+rVV10 relaxes that. Its edges are the free sheet's in HSE06, each moved as spin–orbit coupling moves r²SCAN's. The code is our DFT code, but for the crystal, the spin–orbit shifts and the glass's ε∞, which are VASP's.", "check_against_measurements": {"summary": "This method failed its check, against 20 barriers for holes by photoemission on MoS₂ and WS₂ of one or more layers. A change of insulator was 1.31 eV off (root mean square), where 0.5 was allowed and predicting no change gives 1.28. The values were 1.0 eV off, and the worst, one each of TiO₂ and ZnO, 2.5 eV. Three changes of channel on silica were 0.95 eV off, against 0.57. Six conduction edges by internal photoemission were from 0.4 eV too low to 1.4 eV too high. These figures are from before hydrogen was tethered to the anions in the melt. The channel's gap, which the barrier for electrons subtracts, is unchecked, as are the density, the permittivity and the bonds.", "properties": {}}, "caveats": ["The barriers rest on the dipoles of the film's faces, which the potential and the assumed amount of hydrogen set, and the standard errors leave that out. The potential feels no long-range field, and nothing keeps a film unpolarised. So a stack's barriers are for the film's middle, between faces whose own can differ by 2 eV. An insulator that is grown on a sheet may meet it quite differently, and its screening of the sheet's gap isn't included.", "A stack has a gap if r²SCAN gives it over 0.3 eV at its one k-point. The others are averaged in, and the mean is unsound if they are the majority.", "By our own rule, a cell is partly crystallised if its cations' strongest Bragg peak is over half a perfect crystal's. Glassy ones have 0.15 to 0.4 of it, and some lie between.", "The hybrid's gaps of these glasses can miss those of real films by about 2 eV either way. Silica's is 9.9 eV against a measured 8.9 (Afanas'ev and Stesmans, 2000).", "The quick quench leaves defects in some films, such as molecules of water, or silicon with under four anions."], "this_stack": {"electron_barrier_ev": -0.359, "hole_barrier_ev": 2.593, "r2scan_gap_at_one_k_point_ev": 1.515}, "mean_of_all_stacks": {"electron_barrier_ev": -0.591, "hole_barrier_ev": 2.825, "percent_with_a_gap": 87.5}, "partly_crystallised": false, "strongest_bragg_peak_of_the_cations": 0.212, "closest_pair_across_without_hydrogen": {"atoms": "S–O", "angstrom": 2.89}, "hydrogens_on_no_anion": 0, "oxygens_with_two_or_more_hydrogens": 2, "quench_ps": 15.6, "structure_from_learned_potential": {"lattice_angstrom": [[10.97, 0.0, 0.0], [-5.485, 9.5, 0.0], [0.0, 0.0, 26.392]], "sites_fractional": [["W", 0.187, 0.6664, 0.0548], ["S", 0.8539, 0.3339, 0.9949], ["S", 0.8533, 0.3331, 0.1137], ["W", 0.3539, 0.0006, 0.0549], ["S", 0.0196, 0.6658, 0.9962], ["S", 0.0199, 0.6661, 0.1137], ["W", 0.1873, 0.1676, 0.0556], ["S", 0.8553, 0.8336, 0.9949], ["S", 0.8527, 0.8325, 0.113], ["W", 0.3534, 0.5002, 0.0552], ["S", 0.0214, 0.1667, 0.9956], ["S", 0.0188, 0.1666, 0.1139], ["W", 0.5205, 0.8349, 0.054], ["S", 0.1875, 0.5004, 0.9957], ["S", 0.1861, 0.4998, 0.1138], ["W", 0.52, 0.3336, 0.0548], ["S", 0.1876, 0.0023, 0.9967], ["S", 0.1874, 0.0001, 0.1143], ["W", 0.688, 0.6667, 0.0537], ["S", 0.3527, 0.3335, 0.9961], ["S", 0.3543, 0.3351, 0.1146], ["W", 0.8536, 0.9999, 0.0543], ["S", 0.5196, 0.6665, 0.9952], ["S", 0.524, 0.6704, 0.1126], ["W", 0.6872, 0.1674, 0.0541], ["S", 0.3523, 0.8338, 0.9955], ["S", 0.3542, 0.8334, 0.1138], ["W", 0.8527, 0.4986, 0.0545], ["S", 0.5192, 0.1667, 0.9954], ["S", 0.5209, 0.1675, 0.1139], ["W", 0.0206, 0.8337, 0.0548], ["S", 0.6863, 0.4989, 0.9952], ["S", 0.6876, 0.5007, 0.113], ["W", 0.0197, 0.3333, 0.0545], ["S", 0.6874, 0.0003, 0.9948], ["S", 0.6869, 0.0008, 0.1131], ["Sn", 0.9186, 0.6589, 0.3732], ["Sn", 0.0641, 0.5252, 0.467], ["O", 0.576, 0.7653, 0.743], ["O", 0.9451, 0.787, 0.6215], ["O", 0.1447, 0.6337, 0.5297], ["Nb", 0.3437, 0.7261, 0.5516], ["O", 0.7643, 0.2353, 0.3831], ["O", 0.1623, 0.2952, 0.2445], ["Sn", 0.2064, 0.3785, 0.4091], ["Sn", 0.0633, 0.8776, 0.2747], ["O", 0.7634, 0.1764, 0.5616], ["O", 0.372, 0.2648, 0.5306], ["Sn", 0.6841, 0.0167, 0.2797], ["Sn", 0.6667, 0.7249, 0.3528], ["O", 0.004, 0.9775, 0.2124], ["O", 0.8219, 0.1002, 0.4756], ["O", 0.3751, 0.378, 0.4341], ["O", 0.8121, 0.7075, 0.3052], ["O", 0.8705, 0.848, 0.7402], ["Nb", 0.1924, 0.8113, 0.7617], ["O", 0.3806, 0.5764, 0.2073], ["O", 0.0763, 0.3365, 0.5837], ["Sn", 0.2952, 0.486, 0.2731], ["Sn", 0.7319, 0.8033, 0.7961], ["O", 0.8586, 0.8462, 0.8558], ["O", 0.421, 0.1674, 0.6739], ["O", 0.0119, 0.1994, 0.3827], ["O", 0.2168, 0.5707, 0.4119], ["O", 0.0873, 0.3922, 0.6874], ["O", 0.0932, 0.7743, 0.3335], ["Nb", 0.4593, 0.284, 0.4613], ["O", 0.3697, 0.8355, 0.3731], ["O", 0.7876, 0.7121, 0.4043], ["O", 0.3555, 0.8583, 0.796], ["Nb", 0.6325, 0.2428, 0.6959], ["O", 0.6799, 0.9486, 0.8147], ["O", 0.6086, 0.5867, 0.6767], ["O", 0.4896, 0.8502, 0.2666], ["O", 0.1744, 0.9823, 0.7809], ["O", 0.6281, 0.4156, 0.4887], ["O", 0.8939, 0.3695, 0.4995], ["O", 0.0172, 0.5602, 0.6257], ["Nb", 0.2484, 0.1091, 0.727], ["O", 0.3906, 0.6453, 0.6044], ["O", 0.0416, 0.7018, 0.8063], ["O", 0.2044, 0.5945, 0.2919], ["O", 0.2871, 0.0855, 0.4617], ["Sn", 0.9542, 0.7416, 0.8644], ["O", 0.2531, 0.9125, 0.2552], ["Nb", 0.1971, 0.0527, 0.524], ["O", 0.0661, 0.1101, 0.5272], ["O", 0.889, 0.6107, 0.7024], ["O", 0.2421, 0.3622, 0.3366], ["Nb", 0.1042, 0.2734, 0.6465], ["O", 0.5265, 0.2581, 0.3939], ["Sn", 0.2952, 0.7977, 0.3025], ["O", 0.9533, 0.6988, 0.2335], ["O", 0.5902, 0.3881, 0.2926], ["O", 0.1088, 0.3611, 0.4739], ["O", 0.8221, 0.3219, 0.6841], ["Sn", 0.4214, 0.27, 0.6045], ["Nb", 0.4131, 0.7592, 0.4294], ["O", 0.5165, 0.6238, 0.2988], ["O", 0.8613, 0.5645, 0.5511], ["O", 0.8229, 0.5491, 0.887], ["O", 0.9383, 0.4388, 0.7756], ["O", 0.988, 0.6317, 0.4367], ["O", 0.4095, 0.8769, 0.4895], ["Sn", 0.5409, 0.9211, 0.7618], ["O", 0.5971, 0.1334, 0.2998], ["O", 0.3018, 0.0589, 0.5889], ["O", 0.9028, 0.1104, 0.6345], ["Nb", 0.9826, 0.5129, 0.692], ["O", 0.6074, 0.943, 0.4358], ["O", 0.237, 0.9265, 0.6977], ["O", 0.5811, 0.1665, 0.5005], ["O", 0.3587, 0.2746, 0.7609], ["O", 0.4304, 0.8411, 0.6905], ["O", 0.1256, 0.8394, 0.9057], ["O", 0.7371, 0.9078, 0.2292], ["O", 0.0898, 0.8571, 0.528], ["O", 0.6309, 0.5905, 0.8029], ["O", 0.155, 0.6514, 0.725], ["O", 0.6244, 0.3327, 0.6058], ["Nb", 0.7172, 0.0077, 0.6141], ["O", 0.5905, 0.1207, 0.7505], ["Sn", 0.3777, 0.9542, 0.6393], ["Sn", 0.8103, 0.7381, 0.6783], ["O", 0.2984, 0.3328, 0.6322], ["Sn", 0.8024, 0.085, 0.4018], ["O", 0.5098, 0.6806, 0.401], ["O", 0.6248, 0.384, 0.7291], ["O", 0.4953, 0.9239, 0.5759], ["O", 0.8754, 0.1808, 0.282], ["O", 0.7104, 0.9327, 0.5487], ["O", 0.6821, 0.8406, 0.6486], ["O", 0.2335, 0.7894, 0.5997], ["O", 0.1136, 0.1263, 0.6927], ["Sn", 0.963, 0.229, 0.5258], ["Nb", 0.6549, 0.2874, 0.3433], ["Nb", 0.0218, 0.7053, 0.5786], ["O", 0.6022, 0.0787, 0.6485], ["O", 0.8243, 0.478, 0.3328], ["Sn", 0.4773, 0.6809, 0.6745], ["Sn", 0.7298, 0.3536, 0.5393], ["O", 0.3632, 0.5129, 0.7178], ["O", 0.662, 0.6023, 0.2145], ["Nb", 0.7421, 0.5345, 0.2595], ["Sn", 0.5103, 0.4782, 0.7458], ["Sn", 0.5674, 0.7198, 0.2287], ["O", 0.731, 0.9376, 0.3447], ["O", 0.7968, 0.4211, 0.2214], ["O", 0.0478, 0.0131, 0.3177], ["O", 0.3775, 0.6427, 0.4946], ["Nb", 0.6126, 0.0136, 0.5073], ["Sn", 0.0525, 0.1908, 0.3057], ["H", 0.8541, 0.3832, 0.2335], ["H", 0.061, 0.0795, 0.2086], ["H", 0.0062, 0.6812, 0.2082], ["H", 0.9028, 0.9533, 0.2168], ["H", 0.2008, 0.9082, 0.8848], ["H", 0.8482, 0.3659, 0.7874], ["H", 0.7346, 0.5219, 0.87], ["H", 0.9645, 0.5243, 0.7955]]}, "structure_after_r2scan": {"lattice_angstrom": [[10.97, 0.0, 0.0], [-5.485, 9.5, 0.0], [0.0, 0.0, 26.392]], "sites_fractional": [["W", 0.215, 0.6803, 0.0564], ["S", 0.881, 0.347, 0.9962], ["S", 0.8818, 0.347, 0.1153], ["W", 0.3813, 0.0138, 0.0572], ["S", 0.0479, 0.6802, 0.9972], ["S", 0.0477, 0.6797, 0.1155], ["W", 0.215, 0.1811, 0.0573], ["S", 0.8819, 0.8463, 0.9964], ["S", 0.8802, 0.8459, 0.1151], ["W", 0.3805, 0.5138, 0.0571], ["S", 0.049, 0.18, 0.9968], ["S", 0.0462, 0.1805, 0.1156], ["W", 0.5482, 0.8489, 0.0562], ["S", 0.2156, 0.5142, 0.9968], ["S", 0.2122, 0.5124, 0.1155], ["W", 0.5472, 0.3468, 0.0571], ["S", 0.216, 0.016, 0.9981], ["S", 0.2145, 0.0135, 0.1166], ["W", 0.7152, 0.6801, 0.0561], ["S", 0.3809, 0.3474, 0.9977], ["S", 0.3814, 0.348, 0.1169], ["W", 0.8809, 0.0133, 0.0559], ["S", 0.5473, 0.6804, 0.9973], ["S", 0.5504, 0.6838, 0.1153], ["W", 0.7148, 0.1809, 0.0561], ["S", 0.3809, 0.8481, 0.997], ["S", 0.3813, 0.8465, 0.1163], ["W", 0.8807, 0.5128, 0.0559], ["S", 0.5468, 0.1804, 0.9973], ["S", 0.5489, 0.1805, 0.1164], ["W", 0.0483, 0.8476, 0.0564], ["S", 0.7125, 0.5117, 0.9971], ["S", 0.7159, 0.5135, 0.1152], ["W", 0.0476, 0.347, 0.0557], ["S", 0.7145, 0.0142, 0.9964], ["S", 0.7154, 0.0153, 0.1155], ["Sn", 0.9106, 0.653, 0.3723], ["Sn", 0.0529, 0.5184, 0.4665], ["O", 0.561, 0.7584, 0.7417], ["O", 0.9348, 0.7805, 0.6203], ["O", 0.1325, 0.6281, 0.5288], ["Nb", 0.3328, 0.7206, 0.5501], ["O", 0.7589, 0.2305, 0.3835], ["O", 0.1571, 0.2811, 0.2458], ["Sn", 0.1955, 0.3722, 0.4098], ["Sn", 0.0615, 0.8742, 0.2748], ["O", 0.7519, 0.1717, 0.5607], ["O", 0.3642, 0.2601, 0.5296], ["Sn", 0.6782, 0.0071, 0.2785], ["Sn", 0.658, 0.7163, 0.352], ["O", 0.0138, 0.986, 0.2142], ["O", 0.8118, 0.0925, 0.4752], ["O", 0.3646, 0.3704, 0.4327], ["O", 0.8045, 0.6989, 0.3051], ["O", 0.8587, 0.8495, 0.7371], ["Nb", 0.1822, 0.8103, 0.761], ["O", 0.3756, 0.5637, 0.207], ["O", 0.0581, 0.3338, 0.5835], ["Sn", 0.2892, 0.4759, 0.2722], ["Sn", 0.7218, 0.8026, 0.7938], ["O", 0.8474, 0.8453, 0.8531], ["O", 0.4108, 0.1742, 0.6733], ["O", 0.003, 0.1891, 0.3844], ["O", 0.2039, 0.5627, 0.411], ["O", 0.0759, 0.3887, 0.6873], ["O", 0.0854, 0.7645, 0.3326], ["Nb", 0.4492, 0.2756, 0.4595], ["O", 0.3613, 0.8242, 0.3719], ["O", 0.7785, 0.7041, 0.4038], ["O", 0.3453, 0.855, 0.7948], ["Nb", 0.6196, 0.2417, 0.6959], ["O", 0.6723, 0.9504, 0.8104], ["O", 0.5989, 0.5812, 0.6746], ["O", 0.4834, 0.8412, 0.2657], ["O", 0.165, 0.9812, 0.779], ["O", 0.6189, 0.407, 0.4866], ["O", 0.8817, 0.3614, 0.4973], ["O", 0.004, 0.5555, 0.6256], ["Nb", 0.24, 0.1102, 0.7256], ["O", 0.3826, 0.6412, 0.6021], ["O", 0.0316, 0.7043, 0.8055], ["O", 0.1978, 0.5858, 0.2888], ["O", 0.2764, 0.0803, 0.4613], ["Sn", 0.9519, 0.7508, 0.8647], ["O", 0.2518, 0.9102, 0.2564], ["Nb", 0.1882, 0.0489, 0.524], ["O", 0.0568, 0.1064, 0.5288], ["O", 0.8788, 0.6082, 0.7032], ["O", 0.2319, 0.3587, 0.3374], ["Nb", 0.0918, 0.271, 0.6456], ["O", 0.5168, 0.2486, 0.3926], ["Sn", 0.29, 0.7885, 0.301], ["O", 0.95, 0.6973, 0.2333], ["O", 0.5838, 0.3786, 0.2921], ["O", 0.1005, 0.3558, 0.4748], ["O", 0.8096, 0.3195, 0.6849], ["Sn", 0.4109, 0.2683, 0.6037], ["Nb", 0.404, 0.7501, 0.4289], ["O", 0.5112, 0.6156, 0.2976], ["O", 0.8509, 0.5569, 0.5495], ["O", 0.8367, 0.5599, 0.8909], ["O", 0.9326, 0.4392, 0.7759], ["O", 0.9775, 0.6251, 0.4362], ["O", 0.3997, 0.8677, 0.4888], ["Sn", 0.5275, 0.916, 0.7592], ["O", 0.5923, 0.1238, 0.2998], ["O", 0.2948, 0.0556, 0.5885], ["O", 0.8896, 0.1082, 0.635], ["Nb", 0.9724, 0.5098, 0.6925], ["O", 0.5977, 0.9358, 0.4353], ["O", 0.2332, 0.9288, 0.6967], ["O", 0.5687, 0.1583, 0.4998], ["O", 0.3468, 0.2739, 0.7612], ["O", 0.4209, 0.8363, 0.6878], ["O", 0.1236, 0.8605, 0.9039], ["O", 0.7332, 0.8983, 0.2299], ["O", 0.0825, 0.8543, 0.5282], ["O", 0.6195, 0.5908, 0.8013], ["O", 0.1466, 0.6515, 0.7232], ["O", 0.6134, 0.3298, 0.604], ["Nb", 0.7048, 0.0053, 0.6144], ["O", 0.5713, 0.1139, 0.7486], ["Sn", 0.3671, 0.9489, 0.6379], ["Sn", 0.8004, 0.7321, 0.6772], ["O", 0.2847, 0.3305, 0.628], ["Sn", 0.792, 0.0772, 0.4011], ["O", 0.5024, 0.6731, 0.4009], ["O", 0.6152, 0.383, 0.73], ["O", 0.4838, 0.919, 0.5753], ["O", 0.8698, 0.1703, 0.2839], ["O", 0.7004, 0.9301, 0.5486], ["O", 0.6706, 0.8365, 0.6468], ["O", 0.2229, 0.7824, 0.5991], ["O", 0.1042, 0.1249, 0.6908], ["Sn", 0.9523, 0.2228, 0.5251], ["Nb", 0.6471, 0.2791, 0.3423], ["Nb", 0.011, 0.6979, 0.5774], ["O", 0.5891, 0.0785, 0.6473], ["O", 0.8169, 0.4704, 0.3335], ["Sn", 0.4678, 0.6761, 0.6725], ["Sn", 0.7187, 0.3466, 0.5378], ["O", 0.3517, 0.5059, 0.7144], ["O", 0.6566, 0.5916, 0.2146], ["Nb", 0.7384, 0.5271, 0.2598], ["Sn", 0.4989, 0.4754, 0.7452], ["Sn", 0.5631, 0.7104, 0.2261], ["O", 0.7219, 0.9284, 0.3448], ["O", 0.7986, 0.4149, 0.2245], ["O", 0.0452, 0.0055, 0.3199], ["O", 0.3617, 0.6315, 0.4932], ["Nb", 0.6036, 0.0071, 0.5066], ["Sn", 0.0467, 0.1816, 0.3076], ["H", 0.8793, 0.4036, 0.2304], ["H", 0.0703, 0.0896, 0.213], ["H", 0.0014, 0.6828, 0.2065], ["H", 0.9118, 0.9579, 0.2154], ["H", 0.1923, 0.9377, 0.8837], ["H", 0.8452, 0.3623, 0.7882], ["H", 0.7401, 0.527, 0.881], ["H", 0.956, 0.5225, 0.7966]]}, "definitions": "The barrier for holes is the channel's valence edge less the insulator's, and that for electrons is the insulator's conduction edge less the channel's. By our own rule, the glass's valence edge passes over one filled level for every 20 anions, which in oxides usually puts it 0.2 to 0.7 eV under the highest, and with nitrogen can put it further. Its conduction edge passes over up to as many empty levels that are spread over fewer than ten atoms.", "run_times": ["r²SCAN and HSE06 on the channel in our DFT code, 2 runs (3 to 12 atoms): 22 to 28 s each on 16 vCPUs (AMD EPYC, Intel Xeon).", "melt, quench and vibrations of the glass with PET-MAD, 6 runs (112 atoms): 1,135 to 2,497 s each on 4 vCPUs (AMD EPYC, Intel Xeon).", "r²SCAN relaxation of the glass in our DFT code, 6 runs (112 atoms): 429 to 969 s each on 16 vCPUs (AMD EPYC, Intel Xeon).", "levels of the glass in our DFT code, once with HSE06 and twice with dielectric-dependent PBE0, 6 runs (112 atoms): 413 to 642 s each on 16 vCPUs (AMD EPYC).", "melt and quench of the film with PET-MAD, 16 runs (124 atoms): 778 to 4,489 s each on 4 vCPUs (AMD EPYC, Intel Xeon).", "relaxation of the sheet on the film with PET-MAD and D3, 16 runs (160 atoms): 489 to 1,109 s each on 4 vCPUs (AMD EPYC).", "r²SCAN+rVV10 relaxation of the stack in our DFT code, 16 runs (160 atoms): 60 to 154 s each on 16 vCPUs (AMD EPYC, Intel Xeon)."]}